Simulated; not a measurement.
{"formula": "ScCoIrGa", "space_group": "F-43m", "property": "plasma frequency and Fermi velocity", "method": {"name": "r²SCAN", "program": "The DFT code and BoltzTraP2 26.3.1", "known_error": "In our tests on 28 metals, its plasma frequencies missed the measured ones by 13% in the median and were mostly too high, most of all in the magnets Fe and FeSn, at 1.7 and 2.6 times the measured."}, "notes": ["BoltzTraP2 interpolated the bands from 4641 irreducible k-points. The sums over the Fermi surface are at 300 K, without spin–orbit coupling, averaged over magnetic domains. The plasma frequency is Drude's, unscreened. All electrons are taken to have one mean free path λ, which isn't calculated. Correlations that make electrons heavier are left out.", "These are the figures of the magnetic order that is given, and can change much with that order.", "The remaining notes are on the crystal's structure and ground state.", "r²SCAN puts the magnetic metals Cr, Fe and Co too low in energy beside many of their compounds, so one that has been made can seem unstable, most of all where that element is among its competing phases.", "r²SCAN can give a metal moments that are too large, or that the real one lacks, and can choose the wrong order."], "caution": "The crystal's structure or ground state is in some doubt; see the notes after the results.", "values": {"plasma_frequency_eV": 2.81, "rms_fermi_velocity_1e5_m_per_s": 3.76, "resistivity_times_mean_free_path_1e-16_ohm_m2": 25.9}, "structure": {"cell": {"a": 6.126}, "sites": [["Sc", "4a", 0, 0, 0], ["Co", "4c", 0.25, 0.25, 0.25], ["Ir", "4d", 0.75, 0.75, 0.75], ["Ga", "4b", 0.5, 0.5, 0.5]], "relaxed_in": "r²SCAN", "starting_structure": "a calculated one from the Open Quantum Materials Database"}, "ground_state": {"method": "r²SCAN", "program": "dft", "energy_above_hull_meV_per_atom": 84, "magnetic_order": "antiferromagnetic"}, "notes_on_the_results": {"notes": ["On their own k-mesh, these sums have 0.31 states per eV and atom at the Fermi level.", "The remaining notes are on the crystal's structure and ground state.", "In its magnetic order, a distortion strains the crystal by up to 0.8%, which is averaged out in the structure that is given."]}, "run_times": {"this_property": ["r²SCAN single point with band energies, 22 runs (16 atoms, 1,024 k-points, spin-polarised): from 66 s (bands at 46 k-points) to 3.4 min (bands at 422 k-points) on 16 vCPUs (AMD EPYC), summing to 55 min.", "BoltzTraP2, band interpolation and Boltzmann transport, 4 runs (16 atoms, 20 bands): from 7 s (46 irreducible k-points) to 29 s (1,590 irreducible k-points) on 4 vCPUs (AMD EPYC), summing to 53 s.", "BoltzTraP2, band interpolation and Boltzmann transport (16 atoms, 20 bands, 4,641 irreducible k-points): 2.5 min on 32 vCPUs (AMD EPYC).", "Together these used 16 vCPU-hours."]}}